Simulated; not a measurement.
{"formula": "Ca2YSbO6", "space_group": "R3", "property": "orbital make-up of the electronic states", "method": {"name": "r²SCAN, with Löwdin's projections of the states", "program": "our DFT code", "known_error": "In our tests on 61 crystals, our DFT code and VASP agreed within 0.05 eV on a centre and 1 point on a share nine times in ten, but another choice of orbitals often changes a share by 10 to 60% of itself, and typically moves a centre by 0.1 eV, or by 0.3 for an early metal's d and 0.7 for a metal's p."}, "notes": ["Our DFT code projects the states on free atoms' orbitals, made orthogonal by Löwdin's method, and our own script averages over energy, so counts and shares are approximate.", "A shell's centre is the mean energy of the middle 80% of its filled states, over all its element's atoms, and its marks are the means around their 10% and 90% points. Its count includes its share of the bonds, so a formally empty shell has one too.", "What a shell has below the lowest energy that is counted, as in the 2s bands of N, O and F, is left out, so its count can be short.", "Energies are from the valence-band top, and states are counted down to −12 eV, or −17 for Sb 5s. A shell may have gaps between its marks, so its centre is a mean and needn't be a level. Weight in a distant band can pull a mark far out, and the centre too.", "The shares of the highest filled and the lowest empty state are means over any states that are degenerate with them. Those within 0.3 eV can differ, since a flatter band nearby can outweigh that state.", "The empty d shell of Ca is projected on for the shares, and not for the counts.", "The d shells of Ca and Y are wide enough to take in part of the neighbours' states, so their weight in the filled states can be too high.", "These states are calculated without spin–orbit coupling, which would split Sb 5p.", "The remaining notes are on the crystal's structure and ground state.", "The gap in r²SCAN is typically 20 to 30% too narrow, by our tests."], "caution": "Some of these results are doubtful; see the notes after them.", "structure": {"cell": {"a": 5.688, "c": 14.411}, "sites": [["Ca", "3a", 0, 0, 0], ["Ca", "3a", 0, 0, 0.4979], ["Y", "3a", 0, 0, 0.2253], ["Sb", "3a", 0, 0, 0.7195], ["O", "9b", 0.0085, 0.4051, 0.4576], ["O", "9b", 0.0816, 0.711, 0.2993]], "relaxed_in": "r²SCAN", "starting_structure": "a calculated one from the Alexandria database"}, "values": {"filled_shells": {"Y 4d": {"electrons_per_atom": 1.3, "centre_eV": -2.12, "lower_mark_eV": -4.2, "upper_mark_eV": -0.7}, "Sb 5s": {"electrons_per_atom": 0.7, "centre_eV": -6.96, "lower_mark_eV": -7.1, "upper_mark_eV": -6.8}, "Sb 5p": {"electrons_per_atom": 1.1, "centre_eV": -3.78, "lower_mark_eV": -4.1, "upper_mark_eV": -3.3}, "O 2p": {"electrons_per_atom": 5.1, "centre_eV": -1.46, "lower_mark_eV": -3.9, "upper_mark_eV": -0.2}}, "shares_within_0.3_eV_of_the_valence_band_top_percent": {"O 2p": 95, "Ca 3d": 2, "Y 4d": 1, "the rest": 2}, "shares_within_0.3_eV_of_the_conduction_band_bottom_percent": {"O 2p": 20, "Sb 5s": 19, "Ca 3d": 4, "Sb 5p": 1, "the rest": 57}, "shares_of_the_highest_filled_state_percent": {"O 2p": 97, "Ca 3d": 1, "the rest": 2}, "shares_of_the_lowest_empty_state_percent": {"Sb 5s": 17, "O 2p": 16, "Ca 3d": 3, "Sb 5p": 1, "the rest": 63}}, "ground_state": {"method": "r²SCAN", "program": "our DFT code", "energy_above_hull_meV_per_atom": 22, "magnetic_order": "none"}, "notes_on_the_results": {"notes": ["The rest of the states lies in shells that aren't named, such as most elements' outer s, or in no orbital, as between the atoms. At the conduction-band bottom it is so large that the named shells are a poor description. Most metals' empty p shells aren't projected on, so their neighbours' counts and shares take in part of that weight.", "The remaining notes are on the crystal's structure and ground state.", "The crystal lies 22 meV per atom above another structure of this formula, one from our own calculations in space group P2_1/c."]}, "run_times": {"this_property": ["Our DFT code, r²SCAN single point with density of states, 2 runs (10 atoms, 6×6×6 k-mesh, 12×12×12 k-mesh for the density of states): 25 to 26 s each on 16 vCPUs (AMD EPYC).", "Of these, the runs added for the analysis of the shells (methods run: r²SCAN) used 6.7 vCPU-minutes.", "Of these, the runs added for the analysis of the band edges (methods run: r²SCAN) used 6.9 vCPU-minutes.", "A calculation may also rest on runs that weren't added for it."]}}